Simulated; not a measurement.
{"material": "amorphous Ga₀.₆Sr₀.₄O₁.₃ on GaN", "family": "amorphous insulators on GaN and silicon carbide", "design": {"channel": "GaN", "host": "Ga", "guest": "Sr", "share": 0.4, "nitrogen": 0}, "what": "one periodic stack of amorphous Ga₀.₆Sr₀.₄O₁.₃ and GaN(0001), with two interfaces", "formula": "Ga150Sr20H18N120O74", "method": "Quenched from the melt with the learned potential PET-MAD, and partly relaxed in r²SCAN with the channel's inner planes held. The barriers use this stack's line-up, HSE06 edges for the channel, and dielectric-dependent PBE0 edges for the vibrating glass. The channel is two mirrored halves, whose backs are capped with hydrogen and face each other across a gap.", "check_against_measurements": {"summary": "Barriers for holes were compared with 18 photoemission values from three groups, mostly of simple oxides on GaN. A change of insulator within one group's values was 0.63 eV off, against 1.03 eV for predicting no change, but among the metal oxides alone it was hardly better than predicting no change. Barriers for electrons failed the same check (1.6 eV off, no better than no change), and oxynitrides, the interface's own dipole and the other properties are unchecked.", "properties": {"barrier for holes": {"bar": "missed, with an error in a change of 0.63 eV, where 0.5 was allowed and predicting no change gives 1.03", "least_change_taken_as_resolved": "0.65 eV"}}, "failed": {"barrier for electrons": "an error in a change of 1.63 eV, against a bar of 0.50 and 1.60 for predicting no change"}}, "known_limit": "Against 12 measured cases on GaN and SiC, ten of this method's conduction edges were within about 0.8 eV, as often high as low. MgO's was about 3 eV too low, and that of an oxide of Al and Ti 1.5 eV too high. So a change in the barrier for electrons between insulators was no better than predicting none.", "caveats": ["By our own rule, a cell is partly crystallised if its cations' strongest Bragg peak is over half a perfect crystal's. Glassy ones have 0.15 to 0.4 of it, and some lie between.", "The hybrid's gaps of these glasses can miss those of real films by about 2 eV either way. Silica's is 9.9 eV against a measured 8.9 (Afanas'ev and Stesmans, 2000), and MgO's barriers on GaN are 2.3 eV for holes and 0.1 for electrons, against a measured 1.2 and 2.8 (Supardan and colleagues, 2019)."], "against_photoemission": "This very pair wasn't compared. In the check's Ga₂O₃ on GaN, the insulator's conduction edge over the channel's valence edge is 0.38 eV below one group's measured value, and the barrier for holes is within 0.1 eV of one group's measured value. This design may miss by another amount.", "quench_ps": 13.8, "partly_crystallised": false, "strongest_bragg_peak_of_the_cations": 0.181, "barriers_ev": {"electrons": 0.721, "holes": 1.136}, "r2scan_gap_at_one_k_point_ev": 2.413, "largest_force_left_ev_angstrom": 0.117, "structure_from_learned_potential": {"lattice_angstrom": [[9.567, 5.524, 0.0], [-9.567, 5.524, 0.0], [0.0, 0.0, 47.985]], "sites_fractional": [["Ga", 0.0081, 0.5192, 0.5825], ["Ga", 0.1521, 0.8059, 0.5848], ["Ga", 0.0005, 0.998, 0.5855], ["Ga", 0.1647, 0.3325, 0.5855], ["Ga", 0.3378, 0.6689, 0.5834], ["Ga", 0.3293, 0.162, 0.5848], ["Ga", 0.497, 0.4962, 0.5852], ["Ga", 0.6693, 0.8339, 0.5852], ["Ga", 0.4982, 0.9991, 0.5835], ["Ga", 0.6646, 0.3324, 0.5861], ["Ga", 0.8333, 0.6655, 0.586], ["Ga", 0.8354, 0.1707, 0.5857], ["N", 0.1781, 0.6662, 0.5673], ["N", 0.3239, 0.9883, 0.5733], ["N", 0.164, 0.1663, 0.5711], ["N", 0.3324, 0.498, 0.5719], ["N", 0.5055, 0.8361, 0.5711], ["N", 0.4985, 0.3303, 0.5719], ["N", 0.665, 0.6654, 0.5719], ["N", 0.8346, 0.0018, 0.5725], ["N", 0.6653, 0.1669, 0.5716], ["N", 0.8291, 0.498, 0.5716], ["N", 0.9992, 0.8306, 0.5718], ["N", 0.0011, 0.3413, 0.5727], ["Ga", 0.1682, 0.667, 0.5284], ["Ga", 0.3314, 0.9977, 0.5313], ["Ga", 0.1663, 0.1667, 0.5308], ["Ga", 0.3331, 0.4995, 0.5309], ["Ga", 0.5009, 0.8335, 0.5304], ["Ga", 0.5001, 0.3332, 0.531], ["Ga", 0.6667, 0.6666, 0.5311], ["Ga", 0.8335, 0.0003, 0.5312], ["Ga", 0.6668, 0.1673, 0.5309], ["Ga", 0.8318, 0.4995, 0.5308], ["Ga", 0.9998, 0.8332, 0.5309], ["Ga", 0.0006, 0.3345, 0.5312], ["N", 0.0, 0.5, 0.5173], ["N", 0.1667, 0.8333, 0.5173], ["N", 0.0, 0.0, 0.5173], ["N", 0.1667, 0.3333, 0.5173], ["N", 0.3333, 0.6667, 0.5173], ["N", 0.3333, 0.1667, 0.5173], ["N", 0.5, 0.5, 0.5173], ["N", 0.6667, 0.8333, 0.5173], ["N", 0.5, 0.0, 0.5173], ["N", 0.6667, 0.3333, 0.5173], ["N", 0.8333, 0.6667, 0.5173], ["N", 0.8333, 0.1667, 0.5173], ["Ga", 0.0, 0.5, 0.4765], ["Ga", 0.1667, 0.8333, 0.4765], ["Ga", 0.0, 0.0, 0.4765], ["Ga", 0.1667, 0.3333, 0.4765], ["Ga", 0.3333, 0.6667, 0.4765], ["Ga", 0.3333, 0.1667, 0.4765], ["Ga", 0.5, 0.5, 0.4765], ["Ga", 0.6667, 0.8333, 0.4765], ["Ga", 0.5, 0.0, 0.4765], ["Ga", 0.6667, 0.3333, 0.4765], ["Ga", 0.8333, 0.6667, 0.4765], ["Ga", 0.8333, 0.1667, 0.4765], ["N", 0.1667, 0.6667, 0.4631], ["N", 0.3333, 1.0, 0.4631], ["N", 0.1667, 0.1667, 0.4631], ["N", 0.3333, 0.5, 0.4631], ["N", 0.5, 0.8333, 0.4631], ["N", 0.5, 0.3333, 0.4631], ["N", 0.6667, 0.6667, 0.4631], ["N", 0.8333, 1.0, 0.4631], ["N", 0.6667, 0.1667, 0.4631], ["N", 0.8333, 0.5, 0.4631], ["N", 0.0, 0.8333, 0.4631], ["N", 1.0, 0.3333, 0.4631], ["Ga", 0.1667, 0.6667, 0.4223], ["Ga", 0.3333, 1.0, 0.4223], ["Ga", 0.1667, 0.1667, 0.4223], ["Ga", 0.3333, 0.5, 0.4223], ["Ga", 0.5, 0.8333, 0.4223], ["Ga", 0.5, 0.3333, 0.4223], ["Ga", 0.6667, 0.6667, 0.4223], ["Ga", 0.8333, 1.0, 0.4223], ["Ga", 0.6667, 0.1667, 0.4223], ["Ga", 0.8333, 0.5, 0.4223], ["Ga", 0.0, 0.8333, 0.4223], ["Ga", 1.0, 0.3333, 0.4223], ["N", 0.0, 0.5, 0.409], ["N", 0.1667, 0.8333, 0.409], ["N", 0.0, 0.0, 0.409], ["N", 0.1667, 0.3333, 0.409], ["N", 0.3333, 0.6667, 0.409], ["N", 0.3333, 0.1667, 0.409], ["N", 0.5, 0.5, 0.409], ["N", 0.6667, 0.8333, 0.409], ["N", 0.5, 0.0, 0.409], ["N", 0.6667, 0.3333, 0.409], ["N", 0.8333, 0.6667, 0.409], ["N", 0.8333, 0.1667, 0.409], ["Ga", 0.0, 0.5, 0.3682], ["Ga", 0.1667, 0.8333, 0.3682], ["Ga", 0.0, 0.0, 0.3682], ["Ga", 0.1667, 0.3333, 0.3682], ["Ga", 0.3333, 0.6667, 0.3682], ["Ga", 0.3333, 0.1667, 0.3682], ["Ga", 0.5, 0.5, 0.3682], ["Ga", 0.6667, 0.8333, 0.3682], ["Ga", 0.5, 0.0, 0.3682], ["Ga", 0.6667, 0.3333, 0.3682], ["Ga", 0.8333, 0.6667, 0.3682], ["Ga", 0.8333, 0.1667, 0.3682], ["N", 0.1667, 0.6667, 0.3549], ["N", 0.3333, 1.0, 0.3549], ["N", 0.1667, 0.1667, 0.3549], ["N", 0.3333, 0.5, 0.3549], ["N", 0.5, 0.8333, 0.3549], ["N", 0.5, 0.3333, 0.3549], ["N", 0.6667, 0.6667, 0.3549], ["N", 0.8333, 1.0, 0.3549], ["N", 0.6667, 0.1667, 0.3549], ["N", 0.8333, 0.5, 0.3549], ["N", 0.0, 0.8333, 0.3549], ["N", 1.0, 0.3333, 0.3549], ["H", 0.3333, 1.0, 0.3336], ["H", 0.1667, 0.1667, 0.3336], ["H", 0.3333, 0.5, 0.3336], ["H", 0.5, 0.8333, 0.3336], ["H", 0.6667, 0.6667, 0.3336], ["H", 0.6667, 0.1667, 0.3336], ["H", 0.8333, 0.5, 0.3336], ["H", 0.0, 0.8333, 0.3336], ["H", 1.0, 0.3333, 0.3336], ["Ga", 0.9997, 0.4992, 0.9954], ["Ga", 0.1662, 0.8315, 1.0], ["Ga", 0.0004, 0.9963, 0.9984], ["Ga", 0.1704, 0.3372, 0.0024], ["Ga", 0.3323, 0.6663, 0.9996], ["Ga", 0.3315, 0.1665, 0.0009], ["Ga", 0.4979, 0.4972, 0.0016], ["Ga", 0.667, 0.8333, 0.0023], ["Ga", 0.5014, 0.0019, 0.002], ["Ga", 0.6677, 0.3337, 0.9997], ["Ga", 0.832, 0.6654, 0.9996], ["Ga", 0.8362, 0.1644, 0.9996], ["N", 0.1646, 0.6637, 0.0124], ["N", 0.333, 0.0003, 0.0137], ["N", 0.1655, 0.1646, 0.0136], ["N", 0.3366, 0.504, 0.0142], ["N", 0.4992, 0.8335, 0.0139], ["N", 0.4994, 0.3315, 0.0137], ["N", 0.665, 0.6646, 0.0138], ["N", 0.835, 0.998, 0.0136], ["N", 0.67, 0.1675, 0.013], ["N", 0.8348, 0.5, 0.0122], ["N", 0.9993, 0.8315, 0.0129], ["N", 0.9996, 0.3351, 0.0129], ["Ga", 0.1654, 0.6652, 0.0533], ["Ga", 0.3327, 0.9997, 0.0543], ["Ga", 0.1663, 0.1657, 0.0541], ["Ga", 0.3339, 0.501, 0.0546], ["Ga", 0.4995, 0.8329, 0.0545], ["Ga", 0.5003, 0.3332, 0.0543], ["Ga", 0.667, 0.6664, 0.0544], ["Ga", 0.8346, 0.0006, 0.0541], ["Ga", 0.6678, 0.1673, 0.054], ["Ga", 0.8347, 0.5002, 0.0532], ["Ga", 0.9997, 0.8334, 0.0537], ["Ga", 0.9994, 0.3343, 0.0535], ["N", 0.0, 0.5, 0.0675], ["N", 0.1667, 0.8333, 0.0675], ["N", 0.0, 0.0, 0.0675], ["N", 0.1667, 0.3333, 0.0675], ["N", 0.3333, 0.6667, 0.0675], ["N", 0.3333, 0.1667, 0.0675], ["N", 0.5, 0.5, 0.0675], ["N", 0.6667, 0.8333, 0.0675], ["N", 0.5, 0.0, 0.0675], ["N", 0.6667, 0.3333, 0.0675], ["N", 0.8333, 0.6667, 0.0675], ["N", 0.8333, 0.1667, 0.0675], ["Ga", 0.0, 0.5, 0.1082], ["Ga", 0.1667, 0.8333, 0.1082], ["Ga", 0.0, 0.0, 0.1082], ["Ga", 0.1667, 0.3333, 0.1082], ["Ga", 0.3333, 0.6667, 0.1082], ["Ga", 0.3333, 0.1667, 0.1082], ["Ga", 0.5, 0.5, 0.1082], ["Ga", 0.6667, 0.8333, 0.1082], ["Ga", 0.5, 0.0, 0.1082], ["Ga", 0.6667, 0.3333, 0.1082], ["Ga", 0.8333, 0.6667, 0.1082], ["Ga", 0.8333, 0.1667, 0.1082], ["N", 0.1667, 0.6667, 0.1216], ["N", 0.3333, 1.0, 0.1216], ["N", 0.1667, 0.1667, 0.1216], ["N", 0.3333, 0.5, 0.1216], ["N", 0.5, 0.8333, 0.1216], ["N", 0.5, 0.3333, 0.1216], ["N", 0.6667, 0.6667, 0.1216], ["N", 0.8333, 1.0, 0.1216], ["N", 0.6667, 0.1667, 0.1216], ["N", 0.8333, 0.5, 0.1216], ["N", 0.0, 0.8333, 0.1216], ["N", 1.0, 0.3333, 0.1216], ["Ga", 0.1667, 0.6667, 0.1624], ["Ga", 0.3333, 1.0, 0.1624], ["Ga", 0.1667, 0.1667, 0.1624], ["Ga", 0.3333, 0.5, 0.1624], ["Ga", 0.5, 0.8333, 0.1624], ["Ga", 0.5, 0.3333, 0.1624], ["Ga", 0.6667, 0.6667, 0.1624], ["Ga", 0.8333, 1.0, 0.1624], ["Ga", 0.6667, 0.1667, 0.1624], ["Ga", 0.8333, 0.5, 0.1624], ["Ga", 0.0, 0.8333, 0.1624], ["Ga", 1.0, 0.3333, 0.1624], ["N", 0.0, 0.5, 0.1757], ["N", 0.1667, 0.8333, 0.1757], ["N", 0.0, 0.0, 0.1757], ["N", 0.1667, 0.3333, 0.1757], ["N", 0.3333, 0.6667, 0.1757], ["N", 0.3333, 0.1667, 0.1757], ["N", 0.5, 0.5, 0.1757], ["N", 0.6667, 0.8333, 0.1757], ["N", 0.5, 0.0, 0.1757], ["N", 0.6667, 0.3333, 0.1757], ["N", 0.8333, 0.6667, 0.1757], ["N", 0.8333, 0.1667, 0.1757], ["Ga", 0.0, 0.5, 0.2165], ["Ga", 0.1667, 0.8333, 0.2165], ["Ga", 0.0, 0.0, 0.2165], ["Ga", 0.1667, 0.3333, 0.2165], ["Ga", 0.3333, 0.6667, 0.2165], ["Ga", 0.3333, 0.1667, 0.2165], ["Ga", 0.5, 0.5, 0.2165], ["Ga", 0.6667, 0.8333, 0.2165], ["Ga", 0.5, 0.0, 0.2165], ["Ga", 0.6667, 0.3333, 0.2165], ["Ga", 0.8333, 0.6667, 0.2165], ["Ga", 0.8333, 0.1667, 0.2165], ["N", 0.1667, 0.6667, 0.2298], ["N", 0.3333, 1.0, 0.2298], ["N", 0.1667, 0.1667, 0.2298], ["N", 0.3333, 0.5, 0.2298], ["N", 0.5, 0.8333, 0.2298], ["N", 0.5, 0.3333, 0.2298], ["N", 0.6667, 0.6667, 0.2298], ["N", 0.8333, 1.0, 0.2298], ["N", 0.6667, 0.1667, 0.2298], ["N", 0.8333, 0.5, 0.2298], ["N", 0.0, 0.8333, 0.2298], ["N", 1.0, 0.3333, 0.2298], ["H", 0.3333, 1.0, 0.2511], ["H", 0.1667, 0.1667, 0.2511], ["H", 0.3333, 0.5, 0.2511], ["H", 0.5, 0.8333, 0.2511], ["H", 0.6667, 0.6667, 0.2511], ["H", 0.6667, 0.1667, 0.2511], ["H", 0.8333, 0.5, 0.2511], ["H", 0.0, 0.8333, 0.2511], ["H", 1.0, 0.3333, 0.2511], ["Ga", 0.6414, 0.2073, 0.7074], ["Sr", 0.7021, 0.5857, 0.8215], ["O", 0.9081, 0.4439, 0.8376], ["O", 0.3291, 0.4278, 0.6981], ["Ga", 0.3571, 0.5044, 0.8527], ["Ga", 0.4085, 0.2983, 0.8307], ["O", 0.7196, 0.9064, 0.737], ["O", 0.038, 0.215, 0.914], ["O", 0.6487, 0.818, 0.6258], ["O", 0.3416, 0.6963, 0.6214], ["Sr", 0.9963, 0.7118, 0.9286], ["O", 0.0024, 0.2088, 0.7029], ["O", 0.3463, 0.6763, 0.9609], ["O", 0.2092, 0.8952, 0.7875], ["Sr", 0.1078, 0.1504, 0.8159], ["Sr", 0.8195, 0.9651, 0.9213], ["Sr", 0.3761, 0.2543, 0.7405], ["O", 0.6641, 0.7019, 0.9125], ["O", 0.5439, 0.8815, 0.912], ["Sr", 0.47, 0.3198, 0.6588], ["O", 0.9971, 0.5025, 0.9571], ["O", 0.9785, 0.926, 0.835], ["O", 0.1595, 0.321, 0.6244], ["O", 0.6123, 0.3562, 0.7007], ["Ga", 0.5059, 0.3309, 0.9461], ["Sr", 0.3085, 0.5176, 0.6533], ["O", 0.4974, 0.5068, 0.6241], ["Ga", 0.4443, 0.5634, 0.7832], ["Ga", 0.0709, 0.7309, 0.8025], ["Ga", 0.6134, 0.3221, 0.8825], ["Ga", 0.343, 0.031, 0.8101], ["O", 0.1277, 0.1005, 0.7394], ["O", 0.4658, 0.4786, 0.7543], ["Ga", 0.087, 0.6381, 0.698], ["Sr", 0.9995, 0.837, 0.742], ["Ga", 0.861, 0.8395, 0.8656], ["O", 0.5175, 0.0029, 0.6233], ["Ga", 0.0625, 0.4607, 0.8177], ["O", 0.6535, 0.3256, 0.9614], ["O", 0.2124, 0.1546, 0.6728], ["O", 0.1149, 0.4994, 0.683], ["O", 0.901, 0.6838, 0.788], ["O", 0.3959, 0.8525, 0.863], ["Sr", 0.5125, 0.8214, 0.8226], ["Ga", 0.4953, 0.8376, 0.6377], ["O", 0.5075, 0.4887, 0.9618], ["O", 0.0849, 0.6126, 0.891], ["O", 0.3213, 0.1677, 0.6223], ["O", 0.3488, 0.6025, 0.8883], ["Ga", 0.6522, 0.6565, 0.9484], ["O", 0.2822, 0.3098, 0.8563], ["O", 0.086, 0.5796, 0.7882], ["O", 0.0121, 0.0004, 0.6237], ["O", 0.7766, 0.6257, 0.7304], ["O", 0.2798, 0.0564, 0.8458], ["Ga", 0.496, 0.8343, 0.9487], ["Ga", 0.9248, 0.5581, 0.8674], ["O", 0.7382, 0.8997, 0.8726], ["Ga", 0.4719, 0.9827, 0.8909], ["O", 0.8373, 0.6632, 0.8622], ["O", 0.6294, 0.7147, 0.7924], ["O", 0.1773, 0.8509, 0.9619], ["Ga", 0.1615, 0.161, 0.6365], ["Ga", 0.7277, 0.8703, 0.773], ["Sr", 0.1885, 0.4995, 0.9283], ["O", 0.995, 0.2817, 0.8065], ["Sr", 0.8119, 0.3049, 0.9311], ["Ga", 0.1546, 0.3917, 0.7084], ["O", 0.0077, 0.014, 0.9601], ["Ga", 0.0854, 0.095, 0.7018], ["O", 0.7337, 0.2283, 0.7406], ["Ga", 0.3813, 0.8666, 0.6988], ["Ga", 0.7459, 0.5506, 0.6965], ["O", 0.5789, 0.3442, 0.8454], ["Ga", 0.2178, 0.6267, 0.755], ["Sr", 0.7812, 0.9924, 0.6859], ["O", 0.4899, 0.9891, 0.9626], ["O", 0.6468, 0.8175, 0.9629], ["Sr", 0.9334, 0.199, 0.7549], ["O", 0.2117, 0.808, 0.6822], ["O", 0.0486, 0.6491, 0.6132], ["O", 0.2259, 0.5552, 0.8393], ["O", 0.5042, 0.8347, 0.6758], ["O", 0.4859, 0.3163, 0.9085], ["O", 0.8202, 0.6808, 0.6238], ["O", 0.6637, 0.3219, 0.6256], ["Ga", 0.0362, 0.1888, 0.9513], ["O", 0.3355, 0.9945, 0.9106], ["O", 0.3508, 0.1673, 0.9611], ["Sr", 0.933, 0.4313, 0.6467], ["O", 0.8328, 0.1903, 0.6236], ["O", 0.4645, 0.0482, 0.7138], ["O", 0.1323, 0.4378, 0.7441], ["O", 0.1856, 0.3442, 0.9646], ["O", 0.0293, 0.9084, 0.8891], ["O", 0.9519, 0.9158, 0.693], ["Sr", 0.2293, 0.1578, 0.8975], ["Ga", 0.2392, 0.6798, 0.868], ["O", 0.6403, 0.6078, 0.6747], ["O", 0.8544, 0.1555, 0.9615], ["Sr", 0.8555, 0.491, 0.7564], ["O", 0.622, 0.1538, 0.8821], ["O", 0.749, 0.0162, 0.7929], ["O", 0.3518, 0.1973, 0.7977], ["O", 0.5101, 0.0383, 0.8073], ["O", 0.4148, 0.4621, 0.8154], ["O", 0.7941, 0.4412, 0.8942], ["Sr", 0.7396, 0.1878, 0.8308], ["Ga", 0.1129, 0.8996, 0.8546], ["O", 0.3662, 0.7537, 0.7289], ["Sr", 0.5286, 0.9775, 0.7582], ["Ga", 0.3345, 0.9982, 0.9482], ["Ga", 0.6599, 0.6577, 0.6377], ["O", 0.8161, 0.6779, 0.9616], ["O", 0.1108, 0.7402, 0.8417], ["Sr", 0.0286, 0.8255, 0.6538], ["Sr", 0.5322, 0.646, 0.7186], ["Ga", 0.6671, 0.1641, 0.6374], ["O", 0.0795, 0.6599, 0.7355], ["Ga", 0.5572, 0.7368, 0.8873], ["O", 0.914, 0.5866, 0.6803], ["O", 0.7116, 0.1773, 0.6746], ["O", 0.3693, 0.679, 0.7809], ["O", 0.5418, 0.6515, 0.8529]]}, "structure_after_r2scan": {"lattice_angstrom": [[9.567, 5.524, 0.0], [-9.567, 5.524, 0.0], [0.0, 0.0, 47.985]], "sites_fractional": [["Ga", 0.0081, 0.5186, 0.5823], ["Ga", 0.1521, 0.8081, 0.585], ["Ga", 0.9982, 0.9984, 0.5851], ["Ga", 0.1634, 0.3309, 0.5846], ["Ga", 0.3378, 0.6719, 0.5824], ["Ga", 0.3278, 0.1624, 0.5855], ["Ga", 0.4946, 0.4981, 0.5859], ["Ga", 0.6685, 0.8357, 0.5854], ["Ga", 0.4981, 1.0, 0.5834], ["Ga", 0.6595, 0.3314, 0.5861], ["Ga", 0.8316, 0.665, 0.5869], ["Ga", 0.8348, 0.1757, 0.5862], ["N", 0.1762, 0.6676, 0.5671], ["N", 0.3238, 0.9898, 0.5734], ["N", 0.1632, 0.1649, 0.5708], ["N", 0.3311, 0.4995, 0.5717], ["N", 0.5064, 0.8381, 0.5706], ["N", 0.4953, 0.3319, 0.5721], ["N", 0.6647, 0.6668, 0.5724], ["N", 0.833, 0.0049, 0.5728], ["N", 0.6638, 0.1684, 0.5714], ["N", 0.8279, 0.4978, 0.5722], ["N", 0.9967, 0.8298, 0.572], ["N", 0.0012, 0.3421, 0.5721], ["Ga", 0.1681, 0.6673, 0.5283], ["Ga", 0.3313, 0.9981, 0.5315], ["Ga", 0.1664, 0.1664, 0.5307], ["Ga", 0.3331, 0.4996, 0.5309], ["Ga", 0.5014, 0.8342, 0.5302], ["Ga", 0.4997, 0.3334, 0.5312], ["Ga", 0.6665, 0.6666, 0.5314], ["Ga", 0.8332, 0.0008, 0.5314], ["Ga", 0.6669, 0.1676, 0.5309], ["Ga", 0.8316, 0.4996, 0.5311], ["Ga", 0.9995, 0.8328, 0.5311], ["Ga", 0.0005, 0.3346, 0.5311], ["N", 0.0, 0.5, 0.5173], ["N", 0.1667, 0.8333, 0.5173], ["N", 0.0, 0.0, 0.5173], ["N", 0.1667, 0.3333, 0.5173], ["N", 0.3333, 0.6667, 0.5173], ["N", 0.3333, 0.1667, 0.5173], ["N", 0.5, 0.5, 0.5173], ["N", 0.6667, 0.8333, 0.5173], ["N", 0.5, 0.0, 0.5173], ["N", 0.6667, 0.3333, 0.5173], ["N", 0.8333, 0.6667, 0.5173], ["N", 0.8333, 0.1667, 0.5173], ["Ga", 0.0, 0.5, 0.4765], ["Ga", 0.1667, 0.8333, 0.4765], ["Ga", 0.0, 0.0, 0.4765], ["Ga", 0.1667, 0.3333, 0.4765], ["Ga", 0.3333, 0.6667, 0.4765], ["Ga", 0.3333, 0.1667, 0.4765], ["Ga", 0.5, 0.5, 0.4765], ["Ga", 0.6667, 0.8333, 0.4765], ["Ga", 0.5, 0.0, 0.4765], ["Ga", 0.6667, 0.3333, 0.4765], ["Ga", 0.8333, 0.6667, 0.4765], ["Ga", 0.8333, 0.1667, 0.4765], ["N", 0.1667, 0.6667, 0.4631], ["N", 0.3333, 1.0, 0.4631], ["N", 0.1667, 0.1667, 0.4631], ["N", 0.3333, 0.5, 0.4631], ["N", 0.5, 0.8333, 0.4631], ["N", 0.5, 0.3333, 0.4631], ["N", 0.6667, 0.6667, 0.4631], ["N", 0.8333, 1.0, 0.4631], ["N", 0.6667, 0.1667, 0.4631], ["N", 0.8333, 0.5, 0.4631], ["N", 0.0, 0.8333, 0.4631], ["N", 1.0, 0.3333, 0.4631], ["Ga", 0.1667, 0.6667, 0.4223], ["Ga", 0.3333, 1.0, 0.4223], ["Ga", 0.1667, 0.1667, 0.4223], ["Ga", 0.3333, 0.5, 0.4223], ["Ga", 0.5, 0.8333, 0.4223], ["Ga", 0.5, 0.3333, 0.4223], ["Ga", 0.6667, 0.6667, 0.4223], ["Ga", 0.8333, 1.0, 0.4223], ["Ga", 0.6667, 0.1667, 0.4223], ["Ga", 0.8333, 0.5, 0.4223], ["Ga", 0.0, 0.8333, 0.4223], ["Ga", 1.0, 0.3333, 0.4223], ["N", 0.0, 0.5, 0.409], ["N", 0.1667, 0.8333, 0.409], ["N", 0.0, 0.0, 0.409], ["N", 0.1667, 0.3333, 0.409], ["N", 0.3333, 0.6667, 0.409], ["N", 0.3333, 0.1667, 0.409], ["N", 0.5, 0.5, 0.409], ["N", 0.6667, 0.8333, 0.409], ["N", 0.5, 0.0, 0.409], ["N", 0.6667, 0.3333, 0.409], ["N", 0.8333, 0.6667, 0.409], ["N", 0.8333, 0.1667, 0.409], ["Ga", 0.0, 0.5, 0.3682], ["Ga", 0.1667, 0.8333, 0.3682], ["Ga", 0.0, 0.0, 0.3682], ["Ga", 0.1667, 0.3333, 0.3682], ["Ga", 0.3333, 0.6667, 0.3682], ["Ga", 0.3333, 0.1667, 0.3682], ["Ga", 0.5, 0.5, 0.3682], ["Ga", 0.6667, 0.8333, 0.3682], ["Ga", 0.5, 0.0, 0.3682], ["Ga", 0.6667, 0.3333, 0.3682], ["Ga", 0.8333, 0.6667, 0.3682], ["Ga", 0.8333, 0.1667, 0.3682], ["N", 0.1667, 0.6667, 0.3549], ["N", 0.3333, 1.0, 0.3549], ["N", 0.1667, 0.1667, 0.3549], ["N", 0.3333, 0.5, 0.3549], ["N", 0.5, 0.8333, 0.3549], ["N", 0.5, 0.3333, 0.3549], ["N", 0.6667, 0.6667, 0.3549], ["N", 0.8333, 1.0, 0.3549], ["N", 0.6667, 0.1667, 0.3549], ["N", 0.8333, 0.5, 0.3549], ["N", 0.0, 0.8333, 0.3549], ["N", 1.0, 0.3333, 0.3549], ["H", 0.3333, 1.0, 0.3336], ["H", 0.1667, 0.1667, 0.3336], ["H", 0.3333, 0.5, 0.3336], ["H", 0.5, 0.8333, 0.3336], ["H", 0.6667, 0.6667, 0.3336], ["H", 0.6667, 0.1667, 0.3336], ["H", 0.8333, 0.5, 0.3336], ["H", 0.0, 0.8333, 0.3336], ["H", 1.0, 0.3333, 0.3336], ["Ga", 0.9998, 0.5004, 0.9957], ["Ga", 0.166, 0.8321, 0.0002], ["Ga", 0.9995, 0.9965, 0.9982], ["Ga", 0.1697, 0.3368, 0.002], ["Ga", 0.3319, 0.6668, 0.9997], ["Ga", 0.3313, 0.1665, 0.0007], ["Ga", 0.4975, 0.4975, 0.0011], ["Ga", 0.6667, 0.8339, 0.0019], ["Ga", 0.5011, 0.002, 0.0017], ["Ga", 0.6672, 0.3342, 0.9995], ["Ga", 0.8318, 0.666, 0.9993], ["Ga", 0.8354, 0.1654, 0.9995], ["N", 0.165, 0.6647, 0.0126], ["N", 0.3335, 0.001, 0.0137], ["N", 0.1653, 0.1647, 0.0134], ["N", 0.3361, 0.5038, 0.0139], ["N", 0.4993, 0.8341, 0.0138], ["N", 0.4991, 0.3321, 0.0135], ["N", 0.6647, 0.6652, 0.0135], ["N", 0.8343, 0.9985, 0.0134], ["N", 0.6693, 0.168, 0.0129], ["N", 0.8341, 0.5005, 0.0122], ["N", 0.9987, 0.8319, 0.0129], ["N", 0.9996, 0.3354, 0.0129], ["Ga", 0.1656, 0.6655, 0.0534], ["Ga", 0.333, 0.0, 0.0543], ["Ga", 0.1661, 0.1658, 0.054], ["Ga", 0.3339, 0.5009, 0.0544], ["Ga", 0.4995, 0.833, 0.0543], ["Ga", 0.5001, 0.333, 0.0542], ["Ga", 0.6669, 0.6663, 0.0542], ["Ga", 0.8343, 0.0004, 0.054], ["Ga", 0.6678, 0.1674, 0.0539], ["Ga", 0.8345, 0.5004, 0.0531], ["Ga", 0.9996, 0.8334, 0.0536], ["Ga", 0.9995, 0.3345, 0.0535], ["N", 0.0, 0.5, 0.0675], ["N", 0.1667, 0.8333, 0.0675], ["N", 0.0, 0.0, 0.0675], ["N", 0.1667, 0.3333, 0.0675], ["N", 0.3333, 0.6667, 0.0675], ["N", 0.3333, 0.1667, 0.0675], ["N", 0.5, 0.5, 0.0675], ["N", 0.6667, 0.8333, 0.0675], ["N", 0.5, 0.0, 0.0675], ["N", 0.6667, 0.3333, 0.0675], ["N", 0.8333, 0.6667, 0.0675], ["N", 0.8333, 0.1667, 0.0675], ["Ga", 0.0, 0.5, 0.1082], ["Ga", 0.1667, 0.8333, 0.1082], ["Ga", 0.0, 0.0, 0.1082], ["Ga", 0.1667, 0.3333, 0.1082], ["Ga", 0.3333, 0.6667, 0.1082], ["Ga", 0.3333, 0.1667, 0.1082], ["Ga", 0.5, 0.5, 0.1082], ["Ga", 0.6667, 0.8333, 0.1082], ["Ga", 0.5, 0.0, 0.1082], ["Ga", 0.6667, 0.3333, 0.1082], ["Ga", 0.8333, 0.6667, 0.1082], ["Ga", 0.8333, 0.1667, 0.1082], ["N", 0.1667, 0.6667, 0.1216], ["N", 0.3333, 1.0, 0.1216], ["N", 0.1667, 0.1667, 0.1216], ["N", 0.3333, 0.5, 0.1216], ["N", 0.5, 0.8333, 0.1216], ["N", 0.5, 0.3333, 0.1216], ["N", 0.6667, 0.6667, 0.1216], ["N", 0.8333, 1.0, 0.1216], ["N", 0.6667, 0.1667, 0.1216], ["N", 0.8333, 0.5, 0.1216], ["N", 0.0, 0.8333, 0.1216], ["N", 1.0, 0.3333, 0.1216], ["Ga", 0.1667, 0.6667, 0.1624], ["Ga", 0.3333, 1.0, 0.1624], ["Ga", 0.1667, 0.1667, 0.1624], ["Ga", 0.3333, 0.5, 0.1624], ["Ga", 0.5, 0.8333, 0.1624], ["Ga", 0.5, 0.3333, 0.1624], ["Ga", 0.6667, 0.6667, 0.1624], ["Ga", 0.8333, 1.0, 0.1624], ["Ga", 0.6667, 0.1667, 0.1624], ["Ga", 0.8333, 0.5, 0.1624], ["Ga", 0.0, 0.8333, 0.1624], ["Ga", 1.0, 0.3333, 0.1624], ["N", 0.0, 0.5, 0.1757], ["N", 0.1667, 0.8333, 0.1757], ["N", 0.0, 0.0, 0.1757], ["N", 0.1667, 0.3333, 0.1757], ["N", 0.3333, 0.6667, 0.1757], ["N", 0.3333, 0.1667, 0.1757], ["N", 0.5, 0.5, 0.1757], ["N", 0.6667, 0.8333, 0.1757], ["N", 0.5, 0.0, 0.1757], ["N", 0.6667, 0.3333, 0.1757], ["N", 0.8333, 0.6667, 0.1757], ["N", 0.8333, 0.1667, 0.1757], ["Ga", 0.0, 0.5, 0.2165], ["Ga", 0.1667, 0.8333, 0.2165], ["Ga", 0.0, 0.0, 0.2165], ["Ga", 0.1667, 0.3333, 0.2165], ["Ga", 0.3333, 0.6667, 0.2165], ["Ga", 0.3333, 0.1667, 0.2165], ["Ga", 0.5, 0.5, 0.2165], ["Ga", 0.6667, 0.8333, 0.2165], ["Ga", 0.5, 0.0, 0.2165], ["Ga", 0.6667, 0.3333, 0.2165], ["Ga", 0.8333, 0.6667, 0.2165], ["Ga", 0.8333, 0.1667, 0.2165], ["N", 0.1667, 0.6667, 0.2298], ["N", 0.3333, 1.0, 0.2298], ["N", 0.1667, 0.1667, 0.2298], ["N", 0.3333, 0.5, 0.2298], ["N", 0.5, 0.8333, 0.2298], ["N", 0.5, 0.3333, 0.2298], ["N", 0.6667, 0.6667, 0.2298], ["N", 0.8333, 1.0, 0.2298], ["N", 0.6667, 0.1667, 0.2298], ["N", 0.8333, 0.5, 0.2298], ["N", 0.0, 0.8333, 0.2298], ["N", 1.0, 0.3333, 0.2298], ["H", 0.3333, 1.0, 0.2511], ["H", 0.1667, 0.1667, 0.2511], ["H", 0.3333, 0.5, 0.2511], ["H", 0.5, 0.8333, 0.2511], ["H", 0.6667, 0.6667, 0.2511], ["H", 0.6667, 0.1667, 0.2511], ["H", 0.8333, 0.5, 0.2511], ["H", 0.0, 0.8333, 0.2511], ["H", 1.0, 0.3333, 0.2511], ["Ga", 0.6287, 0.211, 0.7071], ["Sr", 0.6887, 0.5871, 0.8221], ["O", 0.8977, 0.4356, 0.8375], ["O", 0.3017, 0.4339, 0.692], ["Ga", 0.3448, 0.4968, 0.8522], ["Ga", 0.3983, 0.2938, 0.8306], ["O", 0.6824, 0.8946, 0.7347], ["O", 0.0306, 0.2113, 0.9137], ["O", 0.6479, 0.8203, 0.626], ["O", 0.3405, 0.7096, 0.6197], ["Sr", 0.0006, 0.7187, 0.9284], ["O", 0.9859, 0.2034, 0.7033], ["O", 0.3442, 0.6749, 0.9611], ["O", 0.2038, 0.8911, 0.7889], ["Sr", 0.0977, 0.1426, 0.8122], ["Sr", 0.8093, 0.9675, 0.9205], ["Sr", 0.3622, 0.2307, 0.7446], ["O", 0.6581, 0.6993, 0.9119], ["O", 0.5354, 0.8751, 0.9111], ["Sr", 0.4465, 0.3284, 0.6608], ["O", 0.9987, 0.5054, 0.9576], ["O", 0.9801, 0.9304, 0.8361], ["O", 0.1554, 0.3133, 0.623], ["O", 0.6063, 0.3634, 0.6995], ["Ga", 0.5044, 0.3294, 0.9457], ["Sr", 0.2627, 0.5181, 0.6497], ["O", 0.4864, 0.5118, 0.6246], ["Ga", 0.4233, 0.5481, 0.7811], ["Ga", 0.0601, 0.7282, 0.8032], ["Ga", 0.6049, 0.3149, 0.8815], ["Ga", 0.3405, 0.0251, 0.8114], ["O", 0.1133, 0.0978, 0.7411], ["O", 0.4191, 0.4561, 0.7508], ["Ga", 0.0705, 0.6396, 0.6987], ["Sr", 0.9821, 0.8324, 0.743], ["Ga", 0.8592, 0.839, 0.8661], ["O", 0.523, 0.0062, 0.6228], ["Ga", 0.0514, 0.4553, 0.8173], ["O", 0.653, 0.3258, 0.9611], ["O", 0.1929, 0.1412, 0.6734], ["O", 0.0758, 0.4925, 0.6817], ["O", 0.8914, 0.686, 0.7892], ["O", 0.3846, 0.8434, 0.8624], ["Sr", 0.4872, 0.8034, 0.8206], ["Ga", 0.4938, 0.8401, 0.6378], ["O", 0.5075, 0.4883, 0.9614], ["O", 0.0745, 0.6042, 0.8912], ["O", 0.3143, 0.1637, 0.6231], ["O", 0.3403, 0.5945, 0.8879], ["Ga", 0.6522, 0.6565, 0.9479], ["O", 0.271, 0.3025, 0.8558], ["O", 0.0713, 0.5753, 0.7882], ["O", 0.0026, 0.9965, 0.6233], ["O", 0.7545, 0.6236, 0.734], ["O", 0.2823, 0.0498, 0.8472], ["Ga", 0.493, 0.8316, 0.9482], ["Ga", 0.9158, 0.5541, 0.8667], ["O", 0.733, 0.896, 0.872], ["Ga", 0.4613, 0.976, 0.8898], ["O", 0.8291, 0.6609, 0.8622], ["O", 0.6086, 0.6982, 0.789], ["O", 0.1773, 0.8522, 0.9623], ["Ga", 0.1525, 0.1557, 0.6365], ["Ga", 0.704, 0.8543, 0.7697], ["Sr", 0.1861, 0.4989, 0.9285], ["O", 0.9855, 0.277, 0.8055], ["Sr", 0.816, 0.3133, 0.9307], ["Ga", 0.1297, 0.3903, 0.7059], ["O", 0.0018, 0.0117, 0.9599], ["Ga", 0.072, 0.0943, 0.7034], ["O", 0.716, 0.2295, 0.7408], ["Ga", 0.3683, 0.8714, 0.6983], ["Ga", 0.73, 0.561, 0.6991], ["O", 0.5692, 0.3441, 0.845], ["Ga", 0.1997, 0.6241, 0.7547], ["Sr", 0.7635, 0.9851, 0.6868], ["O", 0.489, 0.9874, 0.9623], ["O", 0.645, 0.8168, 0.9625], ["Sr", 0.9196, 0.1995, 0.7546], ["O", 0.1976, 0.8069, 0.682], ["O", 0.0487, 0.6527, 0.613], ["O", 0.216, 0.5507, 0.8386], ["O", 0.4893, 0.8344, 0.6758], ["O", 0.4794, 0.3089, 0.9083], ["O", 0.8086, 0.6633, 0.6253], ["O", 0.6467, 0.3202, 0.6255], ["Ga", 0.0315, 0.1865, 0.9511], ["O", 0.3255, 0.9842, 0.9106], ["O", 0.3506, 0.1664, 0.961], ["Sr", 0.8938, 0.4639, 0.6451], ["O", 0.8346, 0.2155, 0.6233], ["O", 0.4493, 0.0528, 0.7137], ["O", 0.112, 0.4385, 0.7417], ["O", 0.1831, 0.3407, 0.9642], ["O", 0.0259, 0.9042, 0.8897], ["O", 0.9366, 0.914, 0.6956], ["Sr", 0.2223, 0.1555, 0.8973], ["Ga", 0.2287, 0.6708, 0.8682], ["O", 0.6321, 0.621, 0.6762], ["O", 0.8518, 0.1584, 0.9613], ["Sr", 0.8409, 0.4887, 0.758], ["O", 0.6109, 0.146, 0.8807], ["O", 0.746, 0.0056, 0.7901], ["O", 0.3458, 0.1889, 0.798], ["O", 0.5063, 0.0311, 0.8071], ["O", 0.3984, 0.4529, 0.8141], ["O", 0.7842, 0.434, 0.893], ["Sr", 0.7374, 0.1733, 0.8314], ["Ga", 0.1109, 0.8979, 0.8551], ["O", 0.3467, 0.7568, 0.7283], ["Sr", 0.5187, 0.9777, 0.7573], ["Ga", 0.3343, 0.9977, 0.9481], ["Ga", 0.6515, 0.6566, 0.6386], ["O", 0.8156, 0.6772, 0.9611], ["O", 0.0988, 0.7331, 0.8424], ["Sr", 0.0209, 0.8375, 0.6563], ["Sr", 0.4908, 0.6379, 0.7166], ["Ga", 0.6639, 0.1701, 0.6379], ["O", 0.0626, 0.6611, 0.7362], ["Ga", 0.551, 0.732, 0.8863], ["O", 0.9008, 0.6086, 0.6829], ["O", 0.6943, 0.1698, 0.6752], ["O", 0.3518, 0.668, 0.7791], ["O", 0.5302, 0.6465, 0.8518]]}, "definitions": "The barrier for holes is the channel's valence edge less the insulator's, and that for electrons is the insulator's conduction edge less the channel's. By our own rule, the glass's valence edge passes over one filled level for every 20 anions, which in oxides usually puts it 0.2 to 0.7 eV under the highest, and with nitrogen can put it further. Its conduction edge passes over up to as many empty levels that are spread over fewer than ten atoms.", "run_times": ["r²SCAN and HSE06 on the channel's crystal (4 atoms): 11 s on 16 vCPUs (Intel Xeon).", "melt, quench and vibrations of the glass with PET-MAD, 6 runs (115 atoms): 1,985 to 2,246 s each on 4 vCPUs (AMD EPYC).", "r²SCAN relaxation of the glass in the DFT code, 6 runs (115 atoms): 296 to 980 s each on 16 vCPUs (AMD EPYC, Intel Xeon).", "levels of the glass in the DFT code, once with HSE06 and twice with dielectric-dependent PBE0, 6 runs (115 atoms): 406 to 691 s each on 16 vCPUs (AMD EPYC, Intel Xeon).", "melt and quench of the insulator on the channel with PET-MAD, 10 runs (292 atoms): 521 to 1,755 s each on 16 vCPUs (AMD EPYC, Intel Xeon).", "r²SCAN relaxation of the stack in the DFT code, 10 runs (382 atoms): 406 to 912 s each on 16 vCPUs (Intel Xeon)."]}